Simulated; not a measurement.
{"formula": "CaPdIn4", "space_group": "Pmma", "property": "optical response and colour of a metal", "method": {"name": "r²SCAN", "program": "dft", "known_error": "In our tests on 21 metals, its reflectance near 633 nm missed the measured one by 4 percentage points in the median, but by 19 to 28 in copper, TiN and AuAl₂, and in an earlier test by 38 in VN."}, "notes": ["The spectrum is that of independent particles, without local fields or spin–orbit coupling. The free electrons' damping isn't calculated, but taken as 0.1 eV. The transitions between bands are smeared by 0.1 eV, and their lifetimes, which would smooth peaks and dips, are left out.", "A reflectance is a flat surface's at normal incidence, and the colour is that of its mirror reflection in daylight. They and ε are means over polarisations. The film is free-standing and has that mean ε, and the sunlight is AM1.5G. The sphere is far smaller than the wavelength, and a value for a range is a mean over photon energy.", "The lowest plasmon is taken as the first energy at which ε₁ rises through zero with an ε₂ under 2, or under 5 if that zero is sharp. The strongest peak of energy loss can lie far higher. Over 8 eV ε₁ often grazes zero, so the plasmon can be many eV wide, and another zero could have counted. Its energy hasn't been tested against measurement."], "structure": {"cell": {"a": 8.537, "b": 4.358, "c": 7.639}, "sites": [["Ca", "2e", 0.25, 0, 0.3935], ["Pd", "2e", 0.25, 0, 0.794], ["In", "2a", 0, 0, 0], ["In", "2f", 0.25, 0.5, 0.069], ["In", "4j", 0.0621, 0.5, 0.6854]], "relaxed_in": "r²SCAN", "starting_structure": "a calculated one from the Alexandria database"}, "values": {"unscreened_plasma_energy_of_free_electrons_eV": 4.49, "least_unscreened_plasma_energy_over_polarisations_eV": 4.06, "polarisation_of_plasmon_and_onset": "along b", "lowest_plasmon_eV": 11.95, "interband_onset_eV": null, "reflectance_percent": {"450 nm": 72, "550 nm": 70, "633 nm": 72, "650 nm": 72}, "permittivity_at_633_nm": {"ε1": -19, "ε2": 29}, "interband_ε2": {"0.5 eV": 49, "0.75 eV": 36, "1 eV": 46, "1.25 eV": 56, "1.5 eV": 51, "2 eV": 27, "3 eV": 9.8, "5 eV": 4.7}, "plasmonic_quality_−ε1/ε2_at_633_nm": 0.66, "colour_CIELAB": {"L*": 87, "a*": 2, "b*": -1, "C*": 2}, "sunlight_absorbed_by_an_opaque_piece_percent": 31, "daylight_through_a_10_nm_film_percent": 17, "width_of_hyperbolic_range_eV": 0.0, "absorption_of_a_small_sphere_in_water_um2_per_um3": {"400 to 700 nm": 11, "700 to 1350 nm": 2.9}, "mean_interband_ε2_from_800_to_2500_nm": 46}, "ground_state": {"method": "r²SCAN", "program": "dft", "energy_above_hull_meV_per_atom": 59, "magnetic_order": "none"}, "notes_on_the_results": {"notes": ["The free electrons' plasma energy is 4.49 eV (4.6 along a, 4.8 along b and 4.1 along c). The plasmon is given for light polarised along b, where the crystal conducts best. That polarisation's ε₁ first rises through zero at 0.93 eV, but with an ε₂ of 38 that is too damped to count as a plasmon. The lowest zero that is sharp, or has little loss, is the plasmon at 11.95 eV.", "Up to 8 eV, the mean ε₂ of the transitions between bands has a local peak of 55 at 1.3 eV. For light polarised along b, the ε₂ of the transitions between bands is already over 1 at 0.3 eV, the lowest energy that is looked at, so no onset is given. A clear window, in which it stays under 1 just above the plasmon, is looked for only where the plasmon lies under 5 eV.", "At 633 nm, depending on the polarisation, it reflects 75% along a, 66% along b and 76% along c, a contrast of 10 points.", "The absorption of a small sphere of it in water has no strong, clear peak between 0.5 and 5 eV, but rises to 112 μm² per μm³ by 5 eV. The sphere's plasmon needs ε₁ near −3.5 and a small ε₂.", "From 0.71 eV to 0.93 eV, ε₁ is negative for one polarisation and positive for another, and that is the widest of several such stretches. But to count as hyperbolic it has to be larger in size than ε₂ in both, and no such range is 0.05 eV wide. Within that stretch it comes nearest at 0.77 eV, where ε is 9.3 + 47i along a, −8.0 + 38i along b and 3.6 + 38i along c.", "The remaining notes are on the crystal's structure and ground state.", "Another structure of this formula, one from the Materials Project in space group Cmcm, lies 48 meV per atom below the crystal."]}, "run_times": {"this_property": ["r²SCAN single point with independent-particle optics (12 atoms, 224 k-points, 112-point k-mesh for the optics, 182 bands, k·p interpolation between the k-points): 2.9 min on 4 vCPUs (Intel Xeon)."]}}